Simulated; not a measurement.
{"formula": "Cs2Y2ZrS6", "space_group": "C2/m", "property": "effective masses", "method": {"name": "r²SCAN+rVV10 without spin–orbit coupling or phonons, as the bare bands' conductivity masses, averaged over each edge's carriers at 300 K", "program": "The DFT code and BoltzTraP2 26.3.1", "known_error": "In our tests against HSE06 with spin–orbit coupling, r²SCAN's mean masses were 8% off for the electrons of 12 semiconductors and 13% off for the holes of nine, which were mostly too light."}, "notes": ["A carrier's mass is the harmonic mean over directions.", "The distance to the next band is the least at one k-point, among the states within 0.1 eV of the edge.", "Coordinates of k are in the reciprocal axes of the conventional cell.", "The remaining notes are on the crystal's structure and ground state.", "The gap in r²SCAN+rVV10 is typically 20 to 30% too narrow, by our tests."], "values": {"electron_mass_mₑ": 0.75, "electron_masses_by_direction_mₑ": {"along b": 0.44, "at 23° from the normal to the bc plane": 0.88, "at 10° from [10−1]": 1.8}, "electron_density_of_states_mass_mₑ": 0.93, "effective_density_of_conduction_states_at_300_K_per_cm3": 2.3e+19, "conduction_bottom_at": "zone-boundary point k = (0, 1, 0)", "distance_to_the_next_conduction_band_eV": 0.37, "hole_mass_mₑ": 0.9, "hole_masses_by_direction_mₑ": {"along b": 0.6, "along a": 0.61, "normal to the ab plane": 34}, "hole_density_of_states_mass_mₑ": 2.2, "effective_density_of_valence_states_at_300_K_per_cm3": 8.2e+19, "valence_top_at": "Γ", "distance_to_the_next_valence_band_eV": 0.0}, "structure": {"cell": {"a": 6.801, "b": 11.728, "c": 8.485, "beta": 105.97}, "sites": [["Cs", "4g", 0, 0.1694, 0], ["Y", "4h", 0, 0.3333, 0.5], ["Zr", "2c", 0, 0, 0.5], ["S", "4i", 0.2556, 0, 0.3226], ["S", "8j", 0.2203, 0.1583, 0.6784]], "relaxed_in": "r²SCAN+rVV10", "starting_structure": "a calculated one from the Alexandria database"}, "ground_state": {"method": "r²SCAN+rVV10", "program": "dft", "energy_above_hull_meV_per_atom": 0, "magnetic_order": "none"}, "run_times": {"this_property": ["r²SCAN+rVV10 single point with band energies, 5 runs (11 atoms, 30 k-points): from 8 s (bands at 55 k-points) to 22 s (bands at 320 k-points) on 16 vCPUs (AMD EPYC), summing to 78 s.", "BoltzTraP2, band interpolation and Boltzmann transport (11 atoms, 6 bands, 579 irreducible k-points): 9 s on 4 vCPUs (AMD EPYC).", "Together these used 21 vCPU-minutes."]}}